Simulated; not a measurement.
{"formula": "Sc3Hf2TaN6", "space_group": "C2/m", "property": "band gap", "method": {"name": "HSE06, without phonons or spin–orbit coupling, but for the values that name the coupling", "program": "dft", "known_error": "In our tests HSE06 closed several narrow gaps, of up to 0.3 eV, and an optical one of 0.75 eV. A zero can also be false where the real crystal has a lower symmetry."}, "notes": ["The calculation keeps the crystal's symmetry, so it could miss a gap that needs orbitals or charges to order, or atoms to pair."], "structure": {"cell": {"a": 5.475, "b": 9.483, "c": 5.508, "beta": 109.41}, "sites": [["Sc", "2a", 0, 0, 0], ["Sc", "4g", 0, 0.3333, 0], ["Hf", "4h", 0, 0.1671, 0.5], ["Ta", "2d", 0, 0.5, 0.5], ["N", "4i", 0.2502, 0, 0.7462], ["N", "8j", 0.2475, 0.3341, 0.7445]], "relaxed_in": "r²SCAN", "starting_structure": "a calculated one from the Alexandria database"}, "values": {"band_gap_eV": 0.0, "band_gap_with_spin_orbit_eV": 0.0}, "ground_state": {"method": "r²SCAN", "program": "dft", "energy_above_hull_meV_per_atom": 55, "band_gap_eV": 0.0, "band_gap_with_spin_orbit_eV": 0.0, "magnetic_order": "none"}, "notes_on_the_results": {"notes": ["When HSE06 is made self-consistent with spin–orbit coupling, there is still no gap."]}, "run_times": {"this_property": ["HSE06 single point with band energies (12 atoms, 5×5×5 k-mesh, bands at 9 k-points): 36 s on 16 vCPUs (AMD EPYC).", "HSE06 single point (12 atoms, 5×5×5 k-mesh): 25 s on 16 vCPUs (AMD EPYC).", "r²SCAN+SOC single point with band energies (12 atoms, 6×6×6 k-mesh, with a search for the band edges over many further k-points): 24 s on 16 vCPUs (AMD EPYC).", "HSE06+SOC single point with band energies (12 atoms, 5×5×5 k-mesh, bands at 3 k-points): 2.5 min on 32 vCPUs (AMD EPYC).", "Together these used 1.7 vCPU-hours."]}}